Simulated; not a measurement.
{"formula": "Ba2HfTiO6", "space_group": "P4mm", "property": "effective masses", "method": {"name": "r²SCAN without spin–orbit coupling or phonons, as the bare bands' conductivity masses, averaged over each edge's carriers at 300 K", "program": "The DFT code and BoltzTraP2 26.3.1", "known_error": "In our tests against HSE06 with spin–orbit coupling, r²SCAN's mean masses were 8% off for the electrons of 12 semiconductors and 13% off for the holes of nine, which were mostly too light."}, "notes": ["A carrier's mass is the harmonic mean over directions.", "The distance to the next band is the least at one k-point, among the states within 0.1 eV of the edge.", "Values are capped at 50 mₑ. A heavier mass is only rough, and the interpolation's noise can make it far too light.", "The remaining notes are on the crystal's structure and ground state.", "The gap in r²SCAN is typically 20 to 30% too narrow, by our tests."], "structure": {"cell": {"a": 5.75, "c": 4.173}, "sites": [["Ba", "2c", 0.5, 0, 0], ["Hf", "1a", 0, 0, 0.4912], ["Ti", "1b", 0.5, 0.5, 0.529], ["O", "1a", 0, 0, 0.9874], ["O", "1b", 0.5, 0.5, 0.9613], ["O", "4d", 0.257, 0.257, 0.4826]], "relaxed_in": "r²SCAN", "starting_structure": "a calculated one, made by putting other elements into a structure from the Materials Project or the Crystallography Open Database and relaxing it with the learned potential PET-OMat"}, "values": {"electron_mass_mₑ": 0.77, "electron_masses_by_direction_mₑ": {"in the ab plane": 0.53, "along c": 5.7}, "electron_density_of_states_mass_mₑ": 1.1, "effective_density_of_conduction_states_at_300_K_per_cm3": 3e+19, "conduction_bottom_at": "Γ", "distance_to_the_next_conduction_band_eV": 0.26, "hole_mass_mₑ": 1.7, "hole_masses_by_direction_mₑ": {"in the ab plane": 1.1, "along c": "over 50"}, "hole_density_of_states_mass_mₑ": 3.3, "effective_density_of_valence_states_at_300_K_per_cm3": 1.5e+20, "valence_top_at": "Z", "distance_to_the_next_valence_band_eV": 0.15}, "ground_state": {"method": "r²SCAN", "program": "dft", "energy_above_hull_meV_per_atom": 2, "magnetic_order": "none"}, "notes_on_the_results": {"notes": ["Holes, whose edge lies at Z: 1.11 mₑ in the ab plane and 96 along c, with a harmonic mean of 1.66. Their density-of-states mass, with all bands and valleys, is 3.28 mₑ. At the edge's own wavevector, the next band lies 0.25 eV lower. Among the states within 0.1 eV of the edge, that vertical distance falls to about 0.15 eV."]}, "run_times": {"this_property": ["r²SCAN single point with band energies (10 atoms, 72 k-points, bands at 48 k-points): 13 s on 4 vCPUs (AMD EPYC).", "r²SCAN single point with band energies, 4 runs (10 atoms, 72 k-points): from 10 s (bands at 194 k-points) to 12 s (bands at 320 k-points) on 16 vCPUs (AMD EPYC), summing to 43 s.", "BoltzTraP2, band interpolation and Boltzmann transport (10 atoms, 6 bands, 429 irreducible k-points): 7 s on 4 vCPUs (AMD EPYC).", "Together these used 13 vCPU-minutes."]}}